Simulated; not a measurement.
{"formula": "Ca3Ge(SO4)2(OH)6·3H2O", "space_group": "P6_3/mmc", "property": "effective masses", "method": {"name": "r²SCAN without spin–orbit coupling or phonons, as the bare bands' conductivity masses, averaged over each edge's carriers at 300 K", "program": "The DFT code and BoltzTraP2 26.3.1", "known_error": "We have no test on bands as narrow as its holes', whose masses depend strongly on the functional, and whose real carriers often hop as small polarons, while in our tests the electrons' masses of 12 semiconductors were 8% off HSE06's."}, "notes": ["A carrier's mass is the harmonic mean over directions.", "The distance to the next band is the least at one k-point, among the states within 0.1 eV of the edge.", "Values are capped at 50 mₑ. A heavier mass is only rough, and the interpolation's noise can make it far too light.", "The remaining notes are on the crystal's structure and ground state.", "The gap in r²SCAN is typically 20 to 30% too narrow, by our tests."], "structure": {"cell": {"a": 8.486, "c": 10.824}, "sites": [["Ca", "6h", 0.1517, 0.3034, 0.25], ["Ge", "2a", 0, 0, 0], ["H", "12k", 0.156, 0.312, 0.5598], ["H", "12k", 0.4492, 0.8984, 0.6809], ["S", "4f", "1/3", "2/3", 0.0254], ["O", "4f", "1/3", "2/3", 0.6118], ["O", "6h", 0.508, 0.016, 0.25], ["O", "12k", 0.101, 0.202, 0.6099], ["O", "12k", 0.2382, 0.4764, 0.0685]], "relaxed_in": "r²SCAN", "starting_structure": "a measured one from the Crystallography Open Database"}, "values": {"electron_mass_mₑ": 0.55, "electron_masses_by_direction_mₑ": {"in the ab plane": 0.57, "along c": 0.52}, "electron_density_of_states_mass_mₑ": 0.55, "effective_density_of_conduction_states_at_300_K_per_cm3": 1e+19, "conduction_bottom_at": "Γ", "distance_to_the_next_conduction_band_eV": 1.04, "hole_mass_mₑ": 4.5, "hole_masses_by_direction_mₑ": {"in the ab plane": 3.1, "along c": "over 50"}, "hole_density_of_states_mass_mₑ": 5.8, "effective_density_of_valence_states_at_300_K_per_cm3": 3.5e+20, "valence_top_at": "Γ", "distance_to_the_next_valence_band_eV": 0.0}, "ground_state": {"method": "r²SCAN", "program": "dft", "energy_above_hull_meV_per_atom": 0, "magnetic_order": "none"}, "notes_on_the_results": {"notes": ["Holes, whose edge lies at Γ: 3.08 mₑ in the ab plane and 61 along c, with a harmonic mean of 4.50. Their density-of-states mass, with all bands and valleys, is 5.78 mₑ. At the edge's own wavevector, the next band lies 0.04 eV lower. Among the states within 0.1 eV of the edge, that vertical distance falls to zero."]}, "run_times": {"this_property": ["r²SCAN single point with band energies, 5 runs (70 atoms, 3×3×3 k-mesh): from 15 s (bands at 15 k-points) to 91 s (bands at 320 k-points) on 16 vCPUs (AMD EPYC), summing to 4.0 min.", "BoltzTraP2, band interpolation and Boltzmann transport (70 atoms, 15 bands, 94 irreducible k-points): 4 s on 4 vCPUs (AMD EPYC).", "Together these used 64 vCPU-minutes."]}}